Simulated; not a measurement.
{"formula": "TiNbZn", "space_group": "Fmm2", "property": "a calculation that gave no result", "of": {"calculation": "magnetocrystalline anisotropy", "settings": {"functional": "r2SCAN", "self-consistent": false}}, "method": {"name": "magnetocrystalline anisotropy, for the crystal as relaxed in r²SCAN", "program": "dft"}, "notes": ["The remaining notes are on the crystal's structure and ground state.", "r²SCAN can give a metal moments that are too large, or that the real one lacks, and can choose the wrong order."], "caution": "The crystal's structure or ground state is in some doubt; see the notes after the results.", "structure": {"cell": {"a": 3.713, "b": 4.064, "c": 13.06}, "sites": [["Ti", "4a", 0, 0, 0], ["Nb", "4a", 0, 0, 0.3253], ["Zn", "4a", 0, 0, 0.6599]], "relaxed_in": "r²SCAN", "starting_structure": "a calculated one from the Alexandria database"}, "ground_state": {"method": "r²SCAN", "program": "dft", "energy_above_hull_meV_per_atom": 62, "magnetic_order": "antiferromagnetic", "kind_of_order_is_decided_in_this_method": false}, "notes_on_the_results": {"notes": ["The anisotropy is not settled, since the spins' response to spin–orbit coupling could not be solved.", "The remaining notes are on the crystal's structure and ground state.", "The magnetic order is undecided, since the lowest states are too close to rank with confidence."]}, "run_times": {"this_calculation": ["r²SCAN single point with force-theorem magnetic anisotropy, stopped by an error (6 atoms, 392 k-points, spin-polarised): 50 s on 16 vCPUs (AMD EPYC)."]}}